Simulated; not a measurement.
{"formula": "Cu2GeSe3", "space_group": "Cc", "property": "point defect", "of": {"defect": "Al on Ge's site"}, "method": {"name": "HSE06 supercell at one k-point, with the atoms held where r²SCAN left them after a search in PBEsol, and corrected for its size", "program": "VASP 6.6.1, with our DFT code for the band gap and the permittivities, our DFT code for the step to the valence-band top, and pydefect 0.10.1 for the correction", "known_error": "Only two deep acceptors' levels were checked, which were 0.06 and 0.13 eV deeper than measured; those tests had no host whose gap r²SCAN closes. Any check of this hybrid's levels against measurement, here or in the notes, used r²SCAN's step from the supercell's highest filled level to the valence-band top. None was repeated with the hybrid's own step, which is used here. That step is calculated in our DFT code, and is taken to be the same in VASP."}, "notes": ["Only the nearest neighbours are listed, so longer bonds may be left out.", "The remaining notes are on the crystal's structure and ground state.", "r²SCAN puts Cu's and Ag's filled d levels too high, so such a compound's gap is typically 0.6 to 1.1 eV too narrow, and can close."], "caution": "Some of these results are doubtful; see the notes after them.", "structure": {"cell": {"a": 6.784, "b": 11.822, "c": 6.826, "beta": 109.16}, "sites": [["Cu", "4a", 0, 0.0842, 0], ["Cu", "4a", 0.0117, 0.2521, 0.5025], ["Ge", "4a", 0.0228, 0.4129, 0.0196], ["Se", "4a", 0.3798, 0.0847, 0.1314], ["Se", "4a", 0.3851, 0.2498, 0.6321], ["Se", "4a", 0.3931, 0.4151, 0.1281]], "relaxed_in": "r²SCAN", "starting_structure": "a measured one from the Crystallography Open Database"}, "values": {"host_band_gap_eV": 0.46, "stable_charges": [0, -1], "further_charges_may_be_stable": true, "transition_levels": [{"charges": "0/-1", "above_valence_band_eV": null, "below_conduction_band_eV": null}]}, "ground_state": {"method": "r²SCAN", "program": "our DFT code", "energy_above_hull_meV_per_atom": 12, "magnetic_order": "none"}, "notes_on_the_results": {"notes": ["Charges from +1 to −1 were calculated, in a supercell of 48 atoms whose images lie 10.4 Å apart. There, at one mean-value k-point, away from Γ, VASP relaxed six defect structures with PBEsol, and then, with r²SCAN, the best at each charge that the defect held. A relaxation stops, often at its first step in the second functional, once it is predicted to gain under 4 meV more in the first or 8 meV in the second, and that gain is counted. One that runs out of steps may have up to 50 meV left. The size correction (after Kumagai and Oba) uses a static permittivity of 14.4 to 19.3 by axis, from our DFT code's perturbation theory with r²SCAN. That functional gives this crystal a direct gap of only 0.12 eV, so the permittivity is a rough one, from a coarse k-mesh that avoids the points of high symmetry.", "VASP then ran HSE06 on two of the defect's structures and on the perfect cell, with the atoms held. Those are the states that were stable in r²SCAN or might become so, and the hybrid hasn't tested any other charge. The valence-band top is the perfect cell's highest level, moved by HSE06's own step from its k-point to the true top, and the gap of 0.5 eV is HSE06's by our DFT code. The step from the perfect cell's highest filled level to the valence-band top is 0.09 eV, by two HSE06 runs in our DFT code on r²SCAN's structures: the perfect supercell at its one k-point, and the crystal's own cell on a k-mesh. Having only one k-point shifts that level, usually downwards through the exact exchange, and counting the step from it cancels that error.", "As the Fermi level rises through the gap, the defect's charge goes from 0 to −1. (0/−1) isn't settled: at a charge of 0, no state was found that holds its hole, but with a calculated band mass of 20 free-electron masses that would be bound too tightly for a hydrogen-like model. It isn't known whether the defect can turn positive.", "Counting from the valence-band top, the study from r²SCAN's energies, in the same gap, has (0/−1) not settled.", "At a charge of −1, it has 4 Se at 2.34 to 2.48 Å, where Ge had 4 Se at 2.37 to 2.51 Å.", "In HSE06 some of the charge is in a band at a charge of 0, so that state is left out.", "These further numbers aren't settled. A state at a charge of 0 isn't counted, since some of the charge is in a band. If it is counted, then by HSE06's own states, at 0 and −1, (0/−1) lies 0.15 eV above the valence-band top. The energy of so spread a hole depends on the cell. At its one k-point, the perfect crystal's highest filled level lies 0.09 eV below the valence-band top, and the hole gains up to 0.13 eV by exchange with itself."]}, "run_times": {"this_property": ["Our DFT code, r²SCAN single point (12 atoms, 36 k-points): 11 s on 4 vCPUs (Intel Xeon 6975P-C).", "Our DFT code, HSE06 single point with band energies, 2 runs (12 atoms, 4×4×4 k-mesh): 3.0 min (bands at 4 k-points) and 3.8 min (bands at 5 k-points) on 16 vCPUs (AMD EPYC).", "Our DFT code, HSE06 single point (12 atoms, 4×4×4 k-mesh): 2.2 min on 16 vCPUs (AMD EPYC).", "Our DFT code, r²SCAN single point with band energies (12 atoms, 80 k-points, bands at 4 k-points): 23 s on 4 vCPUs (AMD EPYC).", "Our DFT code, r²SCAN DFPT permittivity and Born charges with their ground state (12 atoms, 36 k-points): 4.6 min on 16 vCPUs (AMD EPYC).", "Our DFT code, r²SCAN DFPT Γ-point phonons with their ground state (12 atoms, 36 k-points): 34 min on 16 vCPUs (AMD EPYC).", "pydefect, finite-size charge corrections, 6 runs: 2 to 3 s each on 4 vCPUs (AMD EPYC), summing to 17 s.", "Our DFT code, HSE06 single point of the perfect supercell for the step to the valence-band top (48 atoms, 1 k-point): 20 s on 16 vCPUs (Intel Xeon).", "Our DFT code, HSE06 single point with band edges for the step to the valence-band top (12 atoms, 100 k-points): 35 s on 16 vCPUs (Intel Xeon).", "Its runs, timed or not, include those on the perfect crystal, and the semilocal search for the defect's structures."]}}